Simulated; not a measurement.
{"formula": "CsLi2PuBr6", "space_group": "R3", "property": "band gap", "method": {"name": "HSE06, without phonons or spin–orbit coupling", "program": "dft", "known_error": "We have no test on such magnets, and in our tests on four magnetic dioxides of actinides HSE06 missed the measured gap by 0.3 eV on average."}, "notes": ["The least direct gap is taken within one spin.", "Spin–orbit coupling, which is left out, splits a partly filled f shell, and may change this gap markedly.", "Coordinates of k are in the reciprocal axes of the conventional cell.", "The remaining notes are on the crystal's structure and ground state.", "A partly filled 5f shell has several states in r²SCAN, and a calculation can end in one that is up to 0.1 eV per atom above the lowest, with another gap and another ranking of the magnetic orders.", "r²SCAN puts the filled 5f levels of plutonium too high and the empty ones too low, so the real gap may be much wider than r²SCAN's, as it was by 1.5 to 2 eV in our tests of three dioxides.", "r²SCAN+rVV10 can choose the wrong magnetic order, or give one to a crystal that really has none."], "caution": "The crystal's structure or ground state is in some doubt; see the notes after the results.", "structure": {"cell": {"a": 7.334, "c": 19.552}, "sites": [["Cs", "3a", 0, 0, 0], ["Li", "3a", 0, 0, 0.2305], ["Li", "3a", 0, 0, 0.7439], ["Pu", "3a", 0, 0, 0.5469], ["Br", "9b", 0.0245, 0.327, 0.8174], ["Br", "9b", 0.1312, 0.7948, 0.3134]], "relaxed_in": "r²SCAN+rVV10", "starting_structure": "a calculated one from the Alexandria database"}, "values": {"band_gap_eV": 3.35, "gap_type": "indirect", "valence_top_at": "Γ", "conduction_bottom_at": "zone-boundary point k = (0, 0.5, 1)", "least_direct_gap_eV": 3.41, "least_direct_gap_at": "Γ", "band_gap_with_spin_orbit_eV": null}, "ground_state": {"method": "r²SCAN+rVV10", "program": "dft", "energy_above_hull_meV_per_atom": 61, "band_gap_eV": 1.06, "band_gap_with_spin_orbit_eV": 0.92, "magnetic_order": "ferromagnetic", "kind_of_order_is_decided_in_this_method": false}, "notes_on_the_results": {"notes": ["Both edges belong to the majority spin.", "HSE06 with spin–orbit coupling isn't set up here for magnets. The change that the coupling makes in r²SCAN+rVV10 would leave a gap of 3.20 eV, but what it does to this partly filled shell there needn't hold in HSE06.", "The remaining notes are on the crystal's structure and ground state.", "Started from a learned potential's guess instead, DFT relaxes the crystal into another form, with space group R-3 and 36.36 Å³ per atom, which is 13 meV per atom lower, and which the energy above the hull doesn't count.", "The ground state's moments on plutonium are the spins alone, without the orbital moments that spin–orbit coupling brings. The real moments on plutonium, and their order, may be quite different, or they may vanish.", "The magnetic order is undecided, since the lowest states are too close to rank with confidence.", "A distortion to a lower symmetry strains the crystal by up to 0.4% and shifts atoms by up to 0.04 Å, which is averaged out in the structure that is given."]}, "run_times": {"this_property": ["HSE06 single point with band energies, 2 runs (10 atoms, 3×3×3 k-mesh, bands at 8 k-points, spin-polarised): 8.8 to 9.3 min each on 16 vCPUs (Intel Xeon).", "PBEsol+U single point, 2 runs (10 atoms, 12 k-points, spin-polarised): 6 to 35 s each on 4 vCPUs (AMD EPYC).", "PBEsol+U search for the lowest filling of the orbitals (10 atoms, 12 k-points, spin-polarised, light settings): 50 s on 4 vCPUs (AMD EPYC).", "Together these used 4.9 vCPU-hours."]}}